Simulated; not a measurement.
{"formula": "Y2AuIn8", "space_group": "P4/mmm", "property": "Bader charges", "method": {"name": "r²SCAN, with Bader's analysis of the density", "program": "our DFT code", "known_error": "In our tests on over 100 crystals, our DFT code's and VASP's mean charges of an element differed by 0.01 e in the median, and by about 0.3 e at most, in perchlorates, where our DFT code's match a calculation with all the electrons."}, "notes": ["Sites are numbered by element in the order of the structure's list, and are given only where an element's atoms differ by 0.05 e or more.", "A Bader charge is not an oxidation state: in a salt it's usually smaller, and in an alloy it also counts how the atoms share the space.", "Our own script averages the atoms' charges, and gives any maximum of the density on a bond between two like atoms of a non-metal or metalloid to those atoms.", "Electrons between the atoms, as in an electride, count as an atom's unless the density has a maximum there.", "The values leave out spin–orbit coupling."], "values": {"mean_charges_e": {"Y": 1.48, "Au": -1.09, "In": -0.23}, "charges_of_unlike_sites_e": {"In1": -0.52, "In2": -0.43, "In3": 0.0}, "mean_basin_volumes_Å3": {"Y": 17.4, "Au": 25.3, "In": 26.2}}, "structure": {"cell": {"a": 4.725, "c": 12.076}, "sites": [["Y", "2g", 0, 0, 0.3145], ["Au", "1a", 0, 0, 0], ["In", "2e", 0, 0.5, 0.5], ["In", "2h", 0.5, 0.5, 0.3113], ["In", "4i", 0, 0.5, 0.1312]], "relaxed_in": "r²SCAN", "starting_structure": "a calculated one from the Alexandria database"}, "ground_state": {"method": "r²SCAN", "program": "our DFT code", "energy_above_hull_meV_per_atom": 43, "magnetic_order": "none"}, "run_times": {"this_property": ["Our DFT code, r²SCAN single point with Bader charges (11 atoms, 324 k-points): 31 s on 4 vCPUs (AMD EPYC)."]}}